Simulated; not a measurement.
{"formula": "SrCa2S3", "space_group": "Immm", "property": "large polarons", "method": {"name": "r²SCAN, by Fröhlich's model and Feynman's solution of it, from the band masses, the Born charges and the vibrations at Γ", "program": "dft", "known_error": "In our tests on six simple semiconductors and halides, the electrons' coupling lay within 20% of the value that follows from measurements in five (listed by Devreese, arXiv:cond-mat/0004497) and was half of it in CuCl (whose measured phonon we took from memory), and holes, edges of d or f bands and compounds of Pb, Bi or Po weren't tested."}, "notes": ["Masses are in electron masses, at the polar phonons' energy from each band edge, and α is the Fröhlich coupling. The model leaves out short-range forces, which can trap a carrier whatever its α.", "Here k is in the reciprocal vectors of the cell that is given.", "The remaining notes are on the crystal's structure and ground state.", "The gap in r²SCAN is typically 20 to 30% too narrow, by our tests."], "caution": "Some of these results are doubtful; see the notes after them.", "structure": {"cell": {"a": 4.104, "b": 5.835, "c": 12.338}, "sites": [["Sr", "2a", 0, 0, 0], ["Ca", "4i", 0, 0, 0.3333], ["S", "2d", 0.5, 0, 0.5], ["S", "4j", 0.5, 0, 0.1744]], "relaxed_in": "r²SCAN", "starting_structure": "a calculated one from the Alexandria database"}, "values": {"electron_frohlich_coupling": null, "electron_polaron_binding_meV": null, "electron_polaron_mass_m_e": null, "hole_frohlich_coupling": 2.2, "hole_polaron_binding_meV": 90, "hole_polaron_mass_m_e": 1.3, "mean_longitudinal_polar_phonon_meV": 40}, "ground_state": {"method": "r²SCAN", "program": "dft", "energy_above_hull_meV_per_atom": 18, "magnetic_order": "none"}, "notes_on_the_results": {"notes": ["ε∞ is 4.48 and ε₀ is 11.2, and 1/ε∞ − 1/ε₀, as a mean over directions, is 0.134. The longitudinal polar modes that screen most lie at about 41 meV.", "Electrons, at the zone-boundary point k = (0.5, 0, 0.5): the conductivity mass is 0.43, and α uses ⟨√m⟩² = 0.47. Summed over the polar modes, α is 1.71, and with a mean phonon of 40 meV the length √(ħ/2mω) is 14.3 Å. The polaron is bound by 69.3 meV, and its mass is 0.62. With the band's anisotropy, the coupling is taken to add to the polaron's mass as α = 1.91 would in a round band. By direction and band, the masses run from about 0.32 to 1.3 or more, so one mass stands for them only roughly. None of these numbers for the electrons counts as a value, since in r²SCAN another valley at the zone-boundary point k = (0, 0, 1), or a flat stretch of the band, lies within 0.05 eV of their edge, and the model leaves that out.", "Holes, at Γ: the conductivity mass is 0.85, and α uses ⟨√m⟩² = 0.78, over 3 bands. Summed over the polar modes, α is 2.20, and with a mean phonon of 40 meV the length √(ħ/2mω) is 11.1 Å. The polaron is bound by 90.0 meV, and its mass is 1.3. The bands' mixing, which is left out, would make the polaron heavier. By direction and band, the masses run from about 0.26 to 1.4 or more, so one mass stands for them only roughly.", "The remaining notes are on the crystal's structure and ground state.", "Another structure of this formula, one from OQMD in space group P-3m1, lies 6 meV per atom below the crystal."]}, "run_times": {"this_property": ["r²SCAN DFPT Γ-point phonons, permittivity and Born charges with their ground state (6 atoms, 64 k-points, further k-points of its own for the field's response): 44 s on 4 vCPUs (Intel Xeon).", "r²SCAN single point with band energies, 4 runs (6 atoms, 64 k-points): from 4 s (bands at 4 k-points) to 17 s (bands at 105 k-points) on 4 vCPUs (Intel Xeon), summing to 36 s.", "Together these used 5.3 vCPU-minutes."]}}